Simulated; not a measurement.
{"title": "Infrared bands before and after a step. First ligand exchange, on β-Si₃N₄(0001) with 6.0 NH₂ and 6.0 NH per nm²: HfCp(NMe₂)₃ binds at N–H and loses NMe₂ as HNMe₂", "sort": "first ligand exchange", "process": "Steps of this sort occur in a precursor's half-cycle of atomic layer deposition. These molecules and this surface are one of many combinations that were calculated for comparison, and need not be a working process.", "equation": "N–H* + HfCp(NMe₂)₃ → N–Hf(C₅H₅)(NMe₂)₂* + HNMe₂", "notation": "A star marks what is bound to the surface. Cp is cyclopentadienyl and NMe₂ is dimethylamido.", "surface": "β-Si₃N₄(0001) with 6.0 NH₂ and 6.0 NH per nm²", "molecules": ["HfCp(NMe₂)₃, (cyclopentadienyl)tris(dimethylamido)hafnium", "HNMe₂, dimethylamine"], "series": [{"series": "on several surfaces: HfCp(NMe₂)₃ binds at X–H and loses NMe₂ as HNMe₂", "what_changes": "the surface", "here": "β-Si₃N₄(0001) with 6.0 NH₂ and 6.0 NH per nm²"}, {"series": "on β-Si₃N₄(0001) with 6.0 NH₂ and 6.0 NH per nm²: M(C₅H₅)(NMe₂)₃ binds at N–H and loses NMe₂ as HNMe₂", "what_changes": "the central atom M", "here": "Hf"}, {"series": "on β-Si₃N₄(0001) with 6.0 NH₂ and 6.0 NH per nm²: a precursor of Hf binds at N–H and loses NMe₂ as HNMe₂", "what_changes": "the rest of the precursor", "here": "HfCp(NMe₂)₃"}, {"series": "on β-Si₃N₄(0001) with 6.0 NH₂ and 6.0 NH per nm²: HfCp(NMe₂)₃ binds at N–H and loses L as HL", "what_changes": "which ligand L reacts", "here": "NMe₂"}], "method": {"structures": "The slab was cut from the bulk crystal, with five atomic planes. Its lowest layers are held at the bulk's places, and their cut bonds are capped with H. Its top was annealed with the learned potential PET-MAD-S 1.6, and r²SCAN+rVV10 then chose among several forms. The cell has r²SCAN+rVV10's own lattice constants. The crystal's own narrow channels run straight through the slab, to its held back. A learned potential (or in a few steps a rule) proposed the step's product, and r²SCAN+rVV10 in our DFT code relaxed it and the surface before the step. Lower forms may exist. The periodic cell is 13.16 by 13.16 Å at 120°, with about 10 Å of vacuum along z. For this record each method relaxed all but the 60 held atoms again, in that same cell, by our quasi-Newton optimiser on VASP's forces, to 0.015 eV/Å unless a doubt says otherwise.", "dft": "Plane-wave PAW DFT in VASP 6.6.1, with a cutoff of 520 eV, the Γ point alone, Gaussian smearing of 0.01 eV, a dipole correction, and no spin unless a note says so. A value is r²SCAN+rVV10's unless it names another method.", "vibrations": "Each method's force constants are from central differences of its forces, at ±0.03 Å, or ±0.015 Å for an H on C, N, O, F or another H. Only the atoms whose positions are listed move: the added and the reacting groups, some other groups whose bond to H the step stretches, shortens or turns, and some of the atoms that hold them. The others are held in place, and atoms that a translation of the slab relates share their constants.", "bands": "A band gathers nearby modes with one assignment, and gives their summed intensity and their mean wavenumber, weighted by the intensities of r²SCAN+rVV10's modes. Another method's modes, and those with every moving H replaced by D, are matched by overlap, and left out where that is poor. Modes under 300 cm⁻¹ aren't given, nor the slab's own, nor most that are dark because like groups move out of phase. A band's coupling is the kinetic energy that the held neighbours would have as free masses, as a share of its own. It's stated from 4%, where the band is less sure, and the band is left out from 8%, or from 30% for a ligand's own motion. Some that are given still lie among the slab's own phonons, and would mix with them.", "assignments": "Our code makes the assignments, by each bond's share of the potential energy and the bends' kinetic energies. Shares are rough for bends, and for bonds in a ring or a bridge, so a name with a share under half is unsure too. “On” lists a group's bonded neighbours, and a dash says nothing of a bond's order. Symmetric and antisymmetric compare a bridge's bonds to like atoms, and otherwise the like bonds of the atom that is named first. A skeletal bend changes the directions of the named atom's bonds to heavy atoms. Its share is scaled down above 1100 cm⁻¹, where such motion is mostly recoil. A group is called hydrogen-bonded if its H points towards a C, N, O or F within 2.2 Å, and weakly so within 2.6 Å. Those limits are 2.3 and 2.9 Å for a heavier chalcogen or halogen, and 1.8 and 2.05 Å for a hydride. A force constant is the Cartesian one between the bond's two atoms, along the bond, and not a valence one.", "intensities": "An intensity is the usual double-harmonic one, per mole of cells, for only the named directions of the field. The normal one is from the slope of the whole cell's dipole, so it includes the slab's screening, and is that for a field in the vacuum. That slope is found from the forces in fields of ±0.1 V/Å in PBEsol, and otherwise from the displacements. The in-plane one sums both directions, from PBEsol's Born charges by perturbation theory, with no dipole correction. These are rough on so few k-points, and what their sum misses zero by is taken off the slab's own heavy atoms. ", "anharmonicity": "“With anharmonicity” is an estimate for stretches of H, which takes each bond as a Morse oscillator whose exponent is from DFT's forces at ±0.06 Å, with one exponent for all of a carbon's H. It's rough for hydrogen-bonded groups."}, "known_errors": ["Against 27 measured bands of groups on oxides and nitrides, mostly as powders or films, r²SCAN+rVV10's wavenumbers (with anharmonicity for stretches of H, and otherwise harmonic) are a median 1.5% off, or 27 cm⁻¹, with 11 too high. 25 are within 6%, and the worst is 9% off. Of 24 differences of 20 cm⁻¹ or more between like bands, 19 have the right sign, and their median error is 60%. 2 more measured bands couldn't be matched with a calculated one. 1 hadn't finished, and couldn't turn the verdict. That missed our marks, which were a median of 2.5%, nine in ten within 6%, four signs in five, and differences to 50%.", "Intensities weren't checked on surfaces. In 21 measured bands of 8 small gases, r²SCAN+rVV10's are a median 18% off, and lie between 0.7 and 1.6 times the measured ones, which are themselves unsure by 10 to 20%.", "On 10 structures, letting one more shell of atoms move moved the bands above 1200 cm⁻¹ by a median of under 0.1% (at most 0.9%), and moved or split the lower ones by a median 0.7% (at most 7.4%). The former's intensities of over 10 km/mol changed by a median of under 1% (at most 87%).", "On 10 structures, a cutoff of 800 eV with finer grids (or on a metal a finer k-mesh and semicore shells) moved the bands above 1200 cm⁻¹ by a median 0.4% (at most 0.9%), and moved or split the lower ones by a median 0.2% (at most 2.1%). The former's intensities of over 10 km/mol changed by a median 3% (at most 25%).", "Wavenumbers are unscaled, and are for this one structure at rest, with its periodic images moving in phase. Overtones, Fermi resonances, line widths, temperature, other conformers and sites, and coupling to groups that are held are all left out."], "before_the_step": {"moving_atoms": "Si₃N₃H₆", "modes_given": "15 of 36", "bands": [{"assignment": "antisymmetric N–H stretch of weakly hydrogen-bonded NH₂ on Si", "at": "N134 N143 N152", "modes": 3, "harmonic_per_cm": {"r²SCAN+rVV10": 3600, "rev-vdW-DF2": 3491, "PBEsol": 3509}, "with_anharmonicity_per_cm": 3441, "harmonic_with_D_per_cm": 2654, "bond_Å": {"r²SCAN+rVV10": 1.011, "rev-vdW-DF2": 1.021, "PBEsol": 1.023}, "force_constant_eV_per_Å2": 41.8, "hydrogen_bond": "2.24 Å from H to N"}, {"assignment": "symmetric N–H stretch of weakly hydrogen-bonded NH₂ on Si", "at": "N134 N143 N152", "modes": 3, "harmonic_per_cm": {"r²SCAN+rVV10": 3498, "rev-vdW-DF2": 3391, "PBEsol": 3366}, "with_anharmonicity_per_cm": 3339, "harmonic_with_D_per_cm": 2529, "normal_intensity_km_per_mol": {"r²SCAN+rVV10": 0.0, "rev-vdW-DF2": 0.0, "PBEsol": 5.7}, "bond_Å": {"r²SCAN+rVV10": 1.011, "rev-vdW-DF2": 1.021, "PBEsol": 1.023}, "force_constant_eV_per_Å2": 41.8, "hydrogen_bond": "2.24 Å from H to N"}, {"assignment": "scissor of NH₂ on Si", "at": "N134 N143 N152", "modes": 3, "harmonic_per_cm": {"r²SCAN+rVV10": 1530, "rev-vdW-DF2": 1480, "PBEsol": 1442}, "range_per_cm": [1525, 1532], "by_field_per_cm": {"normal": 1532, "in_plane": 1525}, "harmonic_with_D_per_cm": 1147}, {"assignment": "rock of NH₂ on Si", "at": "N134 N143 N152", "modes": 3, "harmonic_per_cm": {"r²SCAN+rVV10": 875, "rev-vdW-DF2": 862, "PBEsol": 869}, "range_per_cm": [874, 909], "harmonic_with_D_per_cm": 697}, {"assignment": "Si–N stretch of NH₂ on Si", "at": "N134 N143 N152", "modes": 3, "harmonic_per_cm": {"r²SCAN+rVV10": 835, "rev-vdW-DF2": 810, "PBEsol": 827}, "range_per_cm": [833, 846], "by_field_per_cm": {"normal": 846, "in_plane": 833}, "harmonic_with_D_per_cm": 794, "bond_Å": {"r²SCAN+rVV10": 1.728, "rev-vdW-DF2": 1.741, "PBEsol": 1.732}, "force_constant_eV_per_Å2": 20.2}], "strongest_left_out_for_their_coupling": ["torsion of NH₂ on Si", "wag of NH₂ on Si"], "agreement": "rev-vdW-DF2's wavenumbers lie a mean 2.8% below r²SCAN+rVV10's, and it agrees on the order of 2 of 2 pairs of bands 20 to 200 cm⁻¹ apart. PBEsol's wavenumbers lie a mean 2.7% below r²SCAN+rVV10's, and it agrees on the order of 2 of 2 pairs of bands 20 to 200 cm⁻¹ apart."}, "after_the_step": {"moving_atoms": "HfSi₃C₉H₂₂N₅", "modes_given": "76 of 120", "bands": [{"assignment": "antisymmetric N–H stretch of weakly hydrogen-bonded NH₂ on Si", "at": "N152", "modes": 1, "harmonic_per_cm": {"r²SCAN+rVV10": 3599, "rev-vdW-DF2": 3490, "PBEsol": 3499}, "with_anharmonicity_per_cm": 3439, "harmonic_with_D_per_cm": 2653, "bond_Å": {"r²SCAN+rVV10": 1.011, "rev-vdW-DF2": 1.021, "PBEsol": 1.022}, "force_constant_eV_per_Å2": 41.9, "hydrogen_bond": "2.28 Å from H to N"}, {"assignment": "antisymmetric N–H stretch of hydrogen-bonded NH₂ on Si", "at": "N143", "modes": 1, "harmonic_per_cm": {"r²SCAN+rVV10": 3560, "rev-vdW-DF2": 3451, "PBEsol": 3430}, "with_anharmonicity_per_cm": 3397, "harmonic_with_D_per_cm": 2620, "bond_Å": {"r²SCAN+rVV10": 1.013, "rev-vdW-DF2": 1.022, "PBEsol": 1.026}, "force_constant_eV_per_Å2": 41.1, "hydrogen_bond": "2.20 Å from H to N"}, {"assignment": "symmetric N–H stretch of weakly hydrogen-bonded NH₂ on Si", "at": "N152", "modes": 1, "harmonic_per_cm": {"r²SCAN+rVV10": 3491, "rev-vdW-DF2": 3385, "PBEsol": 3383}, "with_anharmonicity_per_cm": 3331, "harmonic_with_D_per_cm": 2524, "bond_Å": {"r²SCAN+rVV10": 1.012, "rev-vdW-DF2": 1.021, "PBEsol": 1.022}, "force_constant_eV_per_Å2": 41.7, "hydrogen_bond": "2.28 Å from H to N"}, {"assignment": "symmetric N–H stretch of hydrogen-bonded NH₂ on Si", "at": "N143", "modes": 1, "harmonic_per_cm": {"r²SCAN+rVV10": 3438, "rev-vdW-DF2": 3325, "PBEsol": 3310}, "with_anharmonicity_per_cm": 3271, "harmonic_with_D_per_cm": 2487, "bond_Å": {"r²SCAN+rVV10": 1.016, "rev-vdW-DF2": 1.026, "PBEsol": 1.029}, "force_constant_eV_per_Å2": 39.9, "hydrogen_bond": "2.19 Å from H to N"}, {"assignment": "N–H stretch of hydrogen-bonded NH on Hf and Si", "at": "N134", "modes": 1, "harmonic_per_cm": {"r²SCAN+rVV10": 3339, "rev-vdW-DF2": 3228, "PBEsol": 3172}, "with_anharmonicity_per_cm": 3164, "harmonic_with_D_per_cm": 2436, "bond_Å": {"r²SCAN+rVV10": 1.026, "rev-vdW-DF2": 1.036, "PBEsol": 1.041}, "force_constant_eV_per_Å2": 36.5, "hydrogen_bond": "2.08 Å from H to N"}, {"assignment": "C–H stretch of CH on two C and Hf", "at": "C161 C162 C163 C164 C165", "modes": 5, "harmonic_per_cm": {"r²SCAN+rVV10": 3228, "rev-vdW-DF2": 3148, "PBEsol": 3142}, "range_per_cm": [3193, 3247], "with_anharmonicity_per_cm": 3104, "harmonic_with_D_per_cm": 2391, "normal_intensity_km_per_mol": {"r²SCAN+rVV10": 3.6, "rev-vdW-DF2": 2.8, "PBEsol": 2.2}, "in_plane_intensity_km_per_mol": {"PBEsol": 5.9}, "bond_Å": {"r²SCAN+rVV10": 1.081, "rev-vdW-DF2": 1.089, "PBEsol": 1.092}, "force_constant_eV_per_Å2": 33.5}, {"assignment": "C–H stretch of CH₃ on N", "at": "C191", "modes": 1, "harmonic_per_cm": {"r²SCAN+rVV10": 3160, "rev-vdW-DF2": 3078, "PBEsol": 3066}, "with_anharmonicity_per_cm": 3038, "harmonic_with_D_per_cm": 2332, "normal_intensity_km_per_mol": {"r²SCAN+rVV10": 3.0, "rev-vdW-DF2": 2.3, "PBEsol": 1.3}, "in_plane_intensity_km_per_mol": {"PBEsol": 0.9}, "bond_Å": {"r²SCAN+rVV10": 1.087, "rev-vdW-DF2": 1.095, "PBEsol": 1.099}, "force_constant_eV_per_Å2": 31.2}, {"assignment": "antisymmetric C–H stretch of CH₃ on N", "at": "C180", "modes": 1, "harmonic_per_cm": {"r²SCAN+rVV10": 3098, "rev-vdW-DF2": 3016, "PBEsol": 3027}, "with_anharmonicity_per_cm": 2970, "harmonic_with_D_per_cm": 2290, "normal_intensity_km_per_mol": {"r²SCAN+rVV10": 0.4, "rev-vdW-DF2": 0.3, "PBEsol": 0.2}, "in_plane_intensity_km_per_mol": {"PBEsol": 15}, "bond_Å": {"r²SCAN+rVV10": 1.092, "rev-vdW-DF2": 1.1, "PBEsol": 1.102}, "force_constant_eV_per_Å2": 30.0}, {"assignment": "C–H stretch of CH₃ on N", "at": "C182", "modes": 1, "harmonic_per_cm": {"r²SCAN+rVV10": 3091, "rev-vdW-DF2": 3011, "PBEsol": 3013}, "with_anharmonicity_per_cm": 2951, "harmonic_with_D_per_cm": 2284, "normal_intensity_km_per_mol": {"r²SCAN+rVV10": 1.0, "rev-vdW-DF2": 0.9, "PBEsol": 0.8}, "in_plane_intensity_km_per_mol": {"PBEsol": 15}, "bond_Å": {"r²SCAN+rVV10": 1.092, "rev-vdW-DF2": 1.1, "PBEsol": 1.103}, "force_constant_eV_per_Å2": 29.8}, {"assignment": "antisymmetric C–H stretch of CH₃ on N", "at": "C189", "modes": 1, "harmonic_per_cm": {"r²SCAN+rVV10": 3061, "rev-vdW-DF2": 2983, "PBEsol": 2988}, "with_anharmonicity_per_cm": 2921, "harmonic_with_D_per_cm": 2263, "normal_intensity_km_per_mol": {"r²SCAN+rVV10": 0.0, "rev-vdW-DF2": 0.1, "PBEsol": 0.0}, "in_plane_intensity_km_per_mol": {"PBEsol": 29}, "bond_Å": {"r²SCAN+rVV10": 1.095, "rev-vdW-DF2": 1.103, "PBEsol": 1.106}, "force_constant_eV_per_Å2": 29.1}, {"assignment": "antisymmetric C–H stretch of CH₃ on N", "at": "C180 C182 C189 C191", "modes": 4, "harmonic_per_cm": {"r²SCAN+rVV10": 2961, "rev-vdW-DF2": 2875, "PBEsol": 2889}, "range_per_cm": [2952, 2972], "by_field_per_cm": {"normal": 2955, "in_plane": 2961}, "with_anharmonicity_per_cm": 2829, "harmonic_with_D_per_cm": 2189, "normal_intensity_km_per_mol": {"r²SCAN+rVV10": 30, "rev-vdW-DF2": 21, "PBEsol": 23}, "in_plane_intensity_km_per_mol": {"PBEsol": 250}, "bond_Å": {"r²SCAN+rVV10": 1.102, "rev-vdW-DF2": 1.111, "PBEsol": 1.113}, "force_constant_eV_per_Å2": 27.1}, {"assignment": "symmetric C–H stretch of CH₃ on N", "at": "C182 C189", "mixed_with": "C–H stretch of CH₃ on N (20%)", "modes": 2, "harmonic_per_cm": {"r²SCAN+rVV10": 2920, "rev-vdW-DF2": 2838, "PBEsol": 2846}, "range_per_cm": [2914, 2925], "by_field_per_cm": {"normal": 2925, "in_plane": 2917}, "with_anharmonicity_per_cm": 2783, "harmonic_with_D_per_cm": 2100, "normal_intensity_km_per_mol": {"r²SCAN+rVV10": 120, "rev-vdW-DF2": 100, "PBEsol": 83}, "in_plane_intensity_km_per_mol": {"PBEsol": 220}, "bond_Å": {"r²SCAN+rVV10": 1.103, "rev-vdW-DF2": 1.112, "PBEsol": 1.114}, "force_constant_eV_per_Å2": 26.8}, {"assignment": "C–H stretch of CH₃ on N", "at": "C180 C191", "share_percent": 80, "mixed_with": "symmetric C–H stretch of CH₃ on N (20%)", "modes": 2, "harmonic_per_cm": {"r²SCAN+rVV10": 2919, "rev-vdW-DF2": 2836, "PBEsol": 2846}, "with_anharmonicity_per_cm": 2790, "harmonic_with_D_per_cm": 2101, "normal_intensity_km_per_mol": {"r²SCAN+rVV10": 15, "rev-vdW-DF2": 31, "PBEsol": 40}, "in_plane_intensity_km_per_mol": {"PBEsol": 190}, "bond_Å": {"r²SCAN+rVV10": 1.103, "rev-vdW-DF2": 1.112, "PBEsol": 1.114}, "force_constant_eV_per_Å2": 26.8}, {"assignment": "scissor of NH₂ on Si", "at": "N143 N152", "modes": 2, "harmonic_per_cm": {"r²SCAN+rVV10": 1541, "rev-vdW-DF2": 1493, "PBEsol": 1455}, "range_per_cm": [1530, 1547], "harmonic_with_D_per_cm": 1148}, {"assignment": "antisymmetric deformation of CH₃ on N", "at": "C180 C182 C189 C191", "modes": 8, "harmonic_per_cm": {"r²SCAN+rVV10": 1483, "rev-vdW-DF2": 1439, "PBEsol": 1411}, "range_per_cm": [1457, 1503], "by_field_per_cm": {"normal": 1494, "in_plane": 1479}, "harmonic_with_D_per_cm": 1066, "normal_intensity_km_per_mol": {"r²SCAN+rVV10": 23, "rev-vdW-DF2": 21, "PBEsol": 35}, "in_plane_intensity_km_per_mol": {"PBEsol": 86}}, {"assignment": "bend of CH on two C and Hf", "at": "C161 C162 C163 C164 C165", "share_percent": 49, "mixed_with": "C–C stretch of CH on two C and Hf (35%)", "modes": 2, "harmonic_per_cm": {"r²SCAN+rVV10": 1463, "rev-vdW-DF2": 1425, "PBEsol": 1425}, "normal_intensity_km_per_mol": {"r²SCAN+rVV10": 0.6, "rev-vdW-DF2": 0.8, "PBEsol": 0.5}, "in_plane_intensity_km_per_mol": {"PBEsol": 5.6}}, {"assignment": "umbrella of CH₃ on N", "at": "C180 C182 C189 C191", "modes": 4, "harmonic_per_cm": {"r²SCAN+rVV10": 1444, "rev-vdW-DF2": 1405, "PBEsol": 1379}, "range_per_cm": [1419, 1447], "harmonic_with_D_per_cm": 1101, "normal_intensity_km_per_mol": {"r²SCAN+rVV10": 0.7, "rev-vdW-DF2": 0.7, "PBEsol": 1.2}, "in_plane_intensity_km_per_mol": {"PBEsol": 17}}, {"assignment": "C–C stretch of CH on two C and Hf", "at": "C162 C163 C164 C165", "share_percent": 73, "modes": 2, "harmonic_per_cm": {"r²SCAN+rVV10": 1392, "rev-vdW-DF2": 1362, "PBEsol": 1377}, "range_per_cm": [1390, 1395], "harmonic_with_D_per_cm": 1365, "normal_intensity_km_per_mol": {"r²SCAN+rVV10": 0.0, "rev-vdW-DF2": 0.0, "PBEsol": 0.2}, "in_plane_intensity_km_per_mol": {"PBEsol": 2.4}, "bond_Å": {"r²SCAN+rVV10": 1.415, "rev-vdW-DF2": 1.42, "PBEsol": 1.417}, "force_constant_eV_per_Å2": 29.2}, {"assignment": "rock of CH₃ on N", "at": "C180 C182 C189 C191", "share_percent": 69, "modes": 2, "harmonic_per_cm": {"r²SCAN+rVV10": 1265, "rev-vdW-DF2": 1226, "PBEsol": 1219}, "range_per_cm": [1262, 1267], "normal_intensity_km_per_mol": {"r²SCAN+rVV10": 3.2, "rev-vdW-DF2": 3.4, "PBEsol": 2.5}, "in_plane_intensity_km_per_mol": {"PBEsol": 84}}, {"assignment": "antisymmetric N–C stretch of CH₃ on N", "at": "C180 C182 C189 C191", "share_percent": 59, "mixed_with": "rock of CH₃ on N (27%)", "modes": 2, "harmonic_per_cm": {"r²SCAN+rVV10": 1157, "rev-vdW-DF2": 1130, "PBEsol": 1161}, "range_per_cm": [1148, 1163], "by_field_per_cm": {"normal": 1163, "in_plane": 1155}, "bond_Å": {"r²SCAN+rVV10": 1.451, "rev-vdW-DF2": 1.456, "PBEsol": 1.446}, "force_constant_eV_per_Å2": 20.0}, {"assignment": "rock of CH₃ on N", "at": "C180 C182 C189 C191", "share_percent": 74, "modes": 2, "harmonic_per_cm": {"r²SCAN+rVV10": 1155, "rev-vdW-DF2": 1123, "PBEsol": 1104}, "range_per_cm": [1150, 1157], "harmonic_with_D_per_cm": 927}, {"assignment": "C–C stretch of CH on two C and Hf", "at": "C162 C163 C164 C165", "share_percent": 63, "modes": 1, "harmonic_per_cm": {"r²SCAN+rVV10": 1152, "rev-vdW-DF2": 1127, "PBEsol": 1139}, "harmonic_with_D_per_cm": 1093, "normal_intensity_km_per_mol": {"r²SCAN+rVV10": 0.5, "rev-vdW-DF2": 0.1, "PBEsol": 0.5}, "in_plane_intensity_km_per_mol": {"PBEsol": 0.0}, "bond_Å": {"r²SCAN+rVV10": 1.415, "rev-vdW-DF2": 1.42, "PBEsol": 1.417}, "force_constant_eV_per_Å2": 29.2}, {"assignment": "bend of NH on Hf and Si", "at": "N134", "modes": 1, "harmonic_per_cm": {"r²SCAN+rVV10": 1121, "rev-vdW-DF2": 1097, "PBEsol": 1093}}, {"assignment": "bend of CH on two C and Hf", "at": "C161 C162 C163 C164 C165", "share_percent": 79, "mixed_with": "C–C stretch of CH on two C and Hf (18%)", "modes": 2, "harmonic_per_cm": {"r²SCAN+rVV10": 1079, "rev-vdW-DF2": 1049, "PBEsol": 1041}, "range_per_cm": [1075, 1081], "normal_intensity_km_per_mol": {"r²SCAN+rVV10": 0.1, "rev-vdW-DF2": 0.1, "PBEsol": 0.2}}, {"assignment": "rock of CH₃ on N", "at": "C180 C182 C189 C191", "mixed_with": "antisymmetric N–C stretch of CH₃ on N (13%)", "modes": 4, "harmonic_per_cm": {"r²SCAN+rVV10": 1073, "rev-vdW-DF2": 1041, "PBEsol": 1034}, "range_per_cm": [1070, 1108], "harmonic_with_D_per_cm": 829}, {"assignment": "bend of CH on two C and Hf", "at": "C161 C162 C163 C164 C165", "share_percent": 57, "mixed_with": "C–C stretch of CH on two C and Hf (33%)", "modes": 2, "harmonic_per_cm": {"r²SCAN+rVV10": 1031, "rev-vdW-DF2": 1003, "PBEsol": 1001}, "harmonic_with_D_per_cm": 782}, {"assignment": "symmetric N–C stretch of CH₃ on N", "at": "C180 C182 C189 C191", "share_percent": 76, "modes": 2, "harmonic_per_cm": {"r²SCAN+rVV10": 968, "rev-vdW-DF2": 944, "PBEsol": 964}, "range_per_cm": [962, 977], "harmonic_with_D_per_cm": 836, "bond_Å": {"r²SCAN+rVV10": 1.452, "rev-vdW-DF2": 1.457, "PBEsol": 1.448}, "force_constant_eV_per_Å2": 19.8}, {"assignment": "rock of NH₂ on Si", "at": "N143", "modes": 1, "harmonic_per_cm": {"r²SCAN+rVV10": 950, "rev-vdW-DF2": 933, "PBEsol": 929}}, {"assignment": "bend of CH on two C and Hf", "at": "C161 C162 C163 C164 C165", "modes": 2, "harmonic_per_cm": {"r²SCAN+rVV10": 923, "rev-vdW-DF2": 891, "PBEsol": 888}, "range_per_cm": [905, 924], "harmonic_with_D_per_cm": 740}, {"assignment": "Si–N stretch of NH on Hf and Si", "at": "N134", "share_percent": 39, "mixed_with": "rock of NH₂ on Si (21%)", "modes": 1, "harmonic_per_cm": {"r²SCAN+rVV10": 894, "rev-vdW-DF2": 872, "PBEsol": 877}, "bond_Å": {"r²SCAN+rVV10": 1.729, "rev-vdW-DF2": 1.742, "PBEsol": 1.736}, "force_constant_eV_per_Å2": 17.1}, {"assignment": "rock of NH₂ on Si", "at": "N152", "share_percent": 51, "mixed_with": "Si–N stretch of NH on Hf and Si (21%)", "modes": 1, "harmonic_per_cm": {"r²SCAN+rVV10": 878, "rev-vdW-DF2": 855, "PBEsol": 862}}, {"assignment": "skeletal bend at CH on two C and Hf", "at": "C161 C162 C163 C164", "share_percent": 55, "mixed_with": "skeletal bend at Hf on five C and three N (21%); bend of CH on two C and Hf (19%)", "modes": 2, "harmonic_per_cm": {"r²SCAN+rVV10": 861, "rev-vdW-DF2": 834, "PBEsol": 829}, "normal_intensity_km_per_mol": {"r²SCAN+rVV10": 0.0, "rev-vdW-DF2": 0.1, "PBEsol": 0.1}}, {"assignment": "Si–N stretch of NH₂ on Si", "at": "N143 N152", "share_percent": 78, "modes": 2, "harmonic_per_cm": {"r²SCAN+rVV10": 849, "rev-vdW-DF2": 823, "PBEsol": 838}, "range_per_cm": [846, 855], "harmonic_with_D_per_cm": 811, "normal_intensity_km_per_mol": {"r²SCAN+rVV10": 2.0, "rev-vdW-DF2": 2.1, "PBEsol": 1.7}, "bond_Å": {"r²SCAN+rVV10": 1.722, "rev-vdW-DF2": 1.734, "PBEsol": 1.727}, "force_constant_eV_per_Å2": 20.7}, {"assignment": "bend of CH on two C and Hf", "at": "C161 C162 C163 C164 C165", "modes": 3, "harmonic_per_cm": {"r²SCAN+rVV10": 816, "rev-vdW-DF2": 788, "PBEsol": 786}, "range_per_cm": [799, 817], "harmonic_with_D_per_cm": 627}, {"assignment": "skeletal bend at CH on two C and Hf", "at": "C161 C162 C163 C164", "share_percent": 79, "modes": 2, "harmonic_per_cm": {"r²SCAN+rVV10": 633, "rev-vdW-DF2": 609, "PBEsol": 614}, "harmonic_with_D_per_cm": 557}, {"assignment": "torsion of CH₃ on N", "at": "C182 C189 C191", "share_percent": 47, "mixed_with": "rock of CH₃ on N (16%)", "coupling_percent": 30, "modes": 2, "harmonic_per_cm": {"r²SCAN+rVV10": 360, "rev-vdW-DF2": 346, "PBEsol": 335}, "range_per_cm": [353, 362], "by_field_per_cm": {"normal": 356, "in_plane": 361}, "harmonic_with_D_per_cm": 304}, {"assignment": "Hf–N stretch of N on two C and Hf", "at": "N181", "share_percent": 53, "mixed_with": "torsion of CH₃ on N (28%)", "coupling_percent": 5, "modes": 1, "harmonic_per_cm": {"r²SCAN+rVV10": 312, "rev-vdW-DF2": 303, "PBEsol": 296}, "harmonic_with_D_per_cm": 273, "normal_intensity_km_per_mol": {"r²SCAN+rVV10": 0.0, "rev-vdW-DF2": 0.2, "PBEsol": 0.8}, "bond_Å": {"r²SCAN+rVV10": 2.072, "rev-vdW-DF2": 2.084, "PBEsol": 2.076}, "force_constant_eV_per_Å2": 14.3}, {"assignment": "torsion of CH₃ on N", "at": "C189 C191", "coupling_percent": 13, "modes": 1, "harmonic_per_cm": {"r²SCAN+rVV10": 307, "rev-vdW-DF2": 286, "PBEsol": 279}, "harmonic_with_D_per_cm": 224, "normal_intensity_km_per_mol": {"r²SCAN+rVV10": 0.0, "rev-vdW-DF2": 0.1, "PBEsol": 0.0}}], "strongest_left_out_for_their_coupling": ["wag of NH₂ on Si", "bend of NH on Hf and Si", "torsion of NH₂ on Si", "Hf–N stretch of N on two C and Hf", "skeletal bend at Hf on five C and three N"], "agreement": "rev-vdW-DF2's wavenumbers lie a mean 2.9% below r²SCAN+rVV10's, and it agrees on the order of 115 of 115 pairs of bands 20 to 200 cm⁻¹ apart. PBEsol's wavenumbers lie a mean 3.2% below r²SCAN+rVV10's, and it agrees on the order of 114 of 115 pairs of bands 20 to 200 cm⁻¹ apart."}, "difference_spectrum": {"about": "r²SCAN+rVV10's harmonic spectrum of the moving groups alone, after the step less before, for a field along the normal, with Gaussian lines 20 cm⁻¹ wide at half height. A band that only shifts makes a loss beside a gain, though one of the two can be too low or too weak to be listed. Gases aren't included. Nor are any groups that were held, whose intensities can change by as much or more, as an adsorbate screens or turns them.", "peaks": [{"per_cm": 3604, "mostly": "antisymmetric N–H stretch of weakly hydrogen-bonded NH₂ on Si"}, {"per_cm": 3560, "mostly": "antisymmetric N–H stretch of hydrogen-bonded NH₂ on Si"}, {"per_cm": 3438, "mostly": "symmetric N–H stretch of hydrogen-bonded NH₂ on Si"}, {"per_cm": 3339, "mostly": "N–H stretch of hydrogen-bonded NH on Hf and Si"}, {"per_cm": 2952, "mostly": "antisymmetric C–H stretch of CH₃ on N"}, {"per_cm": 2924, "mostly": "symmetric C–H stretch of CH₃ on N"}, {"per_cm": 1553, "mostly": "scissor of NH₂ on Si"}, {"per_cm": 1532, "mostly": "scissor of NH₂ on Si"}, {"per_cm": 1501, "gain": 14, "mostly": "antisymmetric deformation of CH₃ on N"}, {"per_cm": 1162, "mostly": "antisymmetric N–C stretch of CH₃ on N"}, {"per_cm": 1121, "mostly": "bend of NH on Hf and Si"}, {"per_cm": 1032, "mostly": "bend of CH on two C and Hf"}], "held_groups": "By PBEsol's forces in fields of ±0.1 V/Å, and with each bond as a local mode, the held bonds' stretches' summed normal intensity goes from 231 to 184 km/mol for 21 N–H."}, "run_times": ["r²SCAN+rVV10 relaxation in VASP, after a rough warm-up in PBEsol, 2 runs (159 to 187 atoms): 837 to 3,844 s each on 32 vCPUs (AMD EPYC).", "r²SCAN+rVV10 force constants and dipole derivatives by finite differences in VASP, after a rough warm-up in PBEsol, 18 runs (159 to 187 atoms): 1,017 to 13,589 s each on 32 vCPUs (AMD EPYC, Intel Xeon).", "rev-vdW-DF2 relaxation in VASP, after a rough warm-up in PBEsol, 2 runs (159 to 187 atoms): 1,133 to 2,302 s each on 16 vCPUs (Intel Xeon).", "rev-vdW-DF2 force constants and dipole derivatives by finite differences in VASP, after a rough warm-up in PBEsol, 13 runs (159 to 187 atoms): 921 to 11,466 s each on 16 vCPUs (AMD EPYC, Intel Xeon).", "PBEsol relaxation in VASP, after a rough warm-up in PBEsol, 2 runs (159 to 187 atoms): 748 to 1,694 s each on 16 vCPUs (AMD EPYC).", "PBEsol force constants and dipole derivatives by finite differences in VASP, after a rough warm-up in PBEsol, 13 runs (159 to 187 atoms): 555 to 6,677 s each on 16 vCPUs (AMD EPYC, Intel Xeon).", "PBEsol Born charges by perturbation theory in VASP, after a rough warm-up in PBEsol, 2 runs (159 to 187 atoms): 4,001 to 24,623 s each on 16 vCPUs (AMD EPYC).", "PBEsol forces in two fields along the normal in VASP, after a rough warm-up in PBEsol, 2 runs (159 to 187 atoms): 367 to 701 s each on 16 vCPUs (AMD EPYC)."]}